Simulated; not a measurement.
{"formula": "Mg14CuSb", "space_group": "P-6m2", "property": "electric field gradients and quadrupole couplings", "method": {"name": "r²SCAN", "program": "dft", "known_error": "In our tests on 74 crystals, 83 quadrupole couplings of various elements lay typically 10% from the measured ones, and within 25% four times in five, though small ones can be far off."}, "notes": ["Spin–orbit coupling is left out, which can move the gradients at and beside Sb. In our tests it moved some heavy elements' by next to nothing, and Bi's in Bi₂Se₃ by over half."], "caution": "Some of these results are doubtful; see the notes after them.", "structure": {"cell": {"a": 6.266, "c": 10.147}, "sites": [["Mg", "2g", 0, 0, 0.2515], ["Mg", "3j", 0.8352, 0.1648, 0], ["Mg", "3k", 0.8329, 0.1671, 0.5], ["Mg", "6n", 0.4979, 0.5021, 0.2391], ["Cu", "1c", "1/3", "2/3", 0], ["Sb", "1d", "1/3", "2/3", 0.5]], "relaxed_in": "r²SCAN", "starting_structure": "a calculated one from the Alexandria database"}, "values": {"sites": null}, "ground_state": {"method": "r²SCAN", "program": "dft", "energy_above_hull_meV_per_atom": 91, "magnetic_order": "none"}, "notes_on_the_results": {"notes": ["The gradients are for atoms at rest. Vzz is the tensor's principal value of largest size, in 10²¹ V/m², and η its asymmetry. C_Q is the size of eQVzz/h, for ⁶³Cu, which has spin 3/2 and Q = −220 mb (Stone, IAEA, INDC(NDS)-0833, 2021). A site's number counts its element's sites in the structure's order. None is given as a value, since a gradient at Cu didn't settle.", "The gradient at Cu didn't settle, since its Vzz of about +0.05 changes by 0.04 on a coarser mesh of k-points.", "Vzz at other sites: Mg1 +0.02, Mg2 −0.18, Mg3 +0.90, Mg4 +0.53, Sb +8.45.", "At another element's site that isn't called unsure, a coarser mesh of k-points may change the gradient by up to a quarter, or by 0.04 × 10²¹ V/m² where it is small.", "The remaining notes are on the crystal's structure and ground state.", "Learned potentials relaxed some other structures of this formula and put them higher, and DFT didn't calculate them, so one may still be lower."]}, "run_times": {"this_property": ["r²SCAN single point with electric field gradients (16 atoms, 700 k-points): 32 s on 16 vCPUs (Intel Xeon).", "r²SCAN single point with electric field gradients (16 atoms, 320 k-points): 42 s on 4 vCPUs (Intel Xeon).", "Together these used 11 vCPU-minutes."]}}